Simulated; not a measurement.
{"formula": "Sb7O6F9", "space_group": "Aem2", "property": "Mössbauer parameters", "of": {"nucleus": "121Sb"}, "method": {"name": "r²SCAN+rVV10", "program": "dft", "known_error": "In our tests its isomer shifts missed 16 measured ones by 0.5 mm/s on average, and its quadrupole couplings missed 83 measured ones of various elements, three of them Sb's, by 10% in the median."}, "notes": ["The parameters are for atoms at rest. Velocities are for the γ ray of 37.13 keV. The coupling is eQVzz, for the ground level's tabulated quadrupole moment Q of −543 mb (Stone, IAEA, INDC(NDS)-0833, 2021). A site's number counts its element's sites in the structure's order.", "The isomer shift is against InSb, from the density at the nucleus by a straight line that is fitted to the measured shifts of 16 sites. In our tests that line put InSb itself at +0.47 mm/s, and not at zero. How well it ranks similar crystals hasn't been tested.", "Spin–orbit coupling is left out, which can move the gradients at and beside Sb. In our tests it moved some heavy elements' by next to nothing, and Bi's in Bi₂Se₃ by over half.", "The remaining notes are on the crystal's structure and ground state.", "The gap in r²SCAN+rVV10 is typically 20 to 30% too narrow, by our tests."], "caution": "The crystal's structure or ground state is in some doubt; see the notes after the results.", "values": {"sites": {"Sb1": {"isomer_shift_mm_per_s": -7.81, "quadrupole_coupling_mm_per_s": 13.28, "Vzz_1e21_V_per_m2": -30.3, "asymmetry": 0.23, "Vzz_axis": "at 47° to its shortest bond (to F)"}, "Sb2": {"isomer_shift_mm_per_s": -4.11, "quadrupole_coupling_mm_per_s": 14.89, "Vzz_1e21_V_per_m2": -34.0, "asymmetry": 0.52, "Vzz_axis": "at 58° to its shortest bond (to O)"}, "Sb3": {"isomer_shift_mm_per_s": -6.42, "quadrupole_coupling_mm_per_s": 17.49, "Vzz_1e21_V_per_m2": -39.9, "asymmetry": 0.17, "Vzz_axis": "at 56° to its shortest bond (to F)"}, "Sb4": {"isomer_shift_mm_per_s": -5.44, "quadrupole_coupling_mm_per_s": 17.83, "Vzz_1e21_V_per_m2": -40.7, "asymmetry": 0.48, "Vzz_axis": "at 45° to its shortest bond (to O)"}}, "mean_isomer_shift_mm_per_s": -5.68}, "structure": {"cell": {"a": 5.486, "b": 44.205, "c": 5.907}, "sites": [["Sb", "4c", 0.2289, 0.25, 0], ["Sb", "8d", 0.1983, 0.1049, 0.1211], ["Sb", "8d", 0.2042, 0.1745, 0.3849], ["Sb", "8d", 0.2499, 0.0271, 0.474], ["O", "4a", 0, 0, 0.3412], ["O", "4b", 0.5, 0, 0.3417], ["O", "8d", 0.0439, 0.1466, 0.1654], ["O", "8d", 0.0651, 0.0914, 0.4163], ["F", "4c", 0.4349, 0.25, 0.3986], ["F", "8d", 0.1395, 0.2203, 0.7603], ["F", "8d", 0.2563, 0.0446, 0.1569], ["F", "8d", 0.3639, 0.1963, 0.117], ["F", "8d", 0.4734, 0.1457, 0.383]], "relaxed_in": "r²SCAN+rVV10", "starting_structure": "a calculated one from the Materials Project"}, "ground_state": {"method": "r²SCAN+rVV10", "program": "dft", "energy_above_hull_meV_per_atom": 57, "magnetic_order": "none"}, "notes_on_the_results": {"notes": ["By Löwdin's projections, Sb2's valence shell holds 1.72 s and 1.84 p electrons, of which the p orbital along the axis of Vzz holds 0.83 electrons, and the two across it 0.50 each on average; Sb3's valence shell holds 1.78 s and 1.62 p electrons, of which the p orbital along the axis of Vzz holds 0.72 electrons, and the two across it 0.45 each on average; Sb4's valence shell holds 1.76 s and 1.72 p electrons, of which the p orbital along the axis of Vzz holds 0.78 electrons, and the two across it 0.47 each on average. These counts move charge from anions to cations, so they compare only between sites with like neighbours, and to about 0.03 electron. In our tests such counts followed large changes of a gradient, but not always those of about 10%. In a few test crystals an s electron was worth about −19 mm/s of shift, and a p electron +1.", "The remaining notes are on the crystal's structure and ground state.", "The crystal's relaxation moved far from the starting structure."]}, "run_times": {"this_property": ["r²SCAN+rVV10 single point with electric field gradients (44 atoms, 56 k-points): 74 s on 16 vCPUs (Intel Xeon).", "r²SCAN+rVV10 single point (44 atoms, 56 k-points): 2.0 min on 16 vCPUs (Intel Xeon).", "Together these used 51 vCPU-minutes."]}}